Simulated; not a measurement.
{"formula": "Li5(PO4)F2", "space_group": "Amm2", "property": "effective masses", "method": {"name": "r²SCAN without spin–orbit coupling or phonons, as the bare bands' conductivity masses, averaged over each edge's carriers at 300 K", "program": "The DFT code and BoltzTraP2 26.3.1", "known_error": "We have no test on bands as narrow as its holes', whose masses depend strongly on the functional, and whose real carriers often hop as small polarons, while in our tests the electrons' masses of 12 semiconductors were 8% off HSE06's."}, "notes": ["A carrier's mass is the harmonic mean over directions.", "The distance to the next band is the least at one k-point, among the states within 0.1 eV of the edge.", "Coordinates of k are in the reciprocal axes of the conventional cell.", "The remaining notes are on the crystal's structure and ground state.", "The gap in r²SCAN is typically 20 to 30% too narrow, by our tests."], "values": {"electron_mass_mₑ": 0.71, "electron_masses_by_direction_mₑ": {"along c": 0.64, "along b": 0.75, "along a": 0.76}, "electron_density_of_states_mass_mₑ": 0.7, "effective_density_of_conduction_states_at_300_K_per_cm3": 1.5e+19, "conduction_bottom_at": "Γ", "distance_to_the_next_conduction_band_eV": 2.03, "hole_mass_mₑ": 3.2, "hole_masses_by_direction_mₑ": {"along b": 1.3, "along c": 8.8, "along a": 19}, "hole_density_of_states_mass_mₑ": 5.7, "effective_density_of_valence_states_at_300_K_per_cm3": 3.4e+20, "valence_top_at": "zone-boundary point k = (0.5, 1, 0)", "distance_to_the_next_valence_band_eV": 0.21}, "structure": {"cell": {"a": 5.657, "b": 8.167, "c": 4.704}, "sites": [["Li", "2a", 0, 0, 0], ["Li", "8f", 0.2507, 0.1857, 0.4984], ["P", "2b", 0.5, 0, 0.03], ["O", "4c", 0.2793, 0, 0.2247], ["O", "4e", 0.5, 0.154, 0.8393], ["F", "4d", 0, 0.1802, 0.7633]], "relaxed_in": "r²SCAN", "starting_structure": "a calculated one from the Alexandria database"}, "ground_state": {"method": "r²SCAN", "program": "dft", "energy_above_hull_meV_per_atom": 46, "magnetic_order": "none"}, "run_times": {"this_property": ["r²SCAN single point with band energies (12 atoms, 90 k-points, bands at 90 k-points): 19 s on 4 vCPUs (Intel Xeon).", "r²SCAN single point with band energies, 4 runs (12 atoms, 90 k-points): from 12 s to 27 s (both of those: bands at 320 k-points) on 16 vCPUs (Intel Xeon), summing to 65 s.", "BoltzTraP2, band interpolation and Boltzmann transport (12 atoms, 4 bands, 587 irreducible k-points): 10 s on 4 vCPUs (AMD EPYC).", "Together these used 19 vCPU-minutes."]}}